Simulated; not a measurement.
{"material": "amorphous SiO₂/largely crystalline HfO₂ with an oxide layer of 50% Be and 50% Ge", "family": "dipole layers between amorphous silica and largely crystalline hafnia", "design": {"dopant": "Be", "codopant": "Ge", "share": 50}, "added_cations_1e14_per_cm2": {"Be": 3.63, "Ge": 3.63}, "method": "Learned potentials made this structure. NEP89 quenched the two films, and PET-MAD relaxed them, and then, with every mass set to 25 u, melted the middle of the stack at 5000 K, held it at 3200 K for 4.5 ps, cooled it to 1400 K in 9 ps and then to 100 K, and relaxed it. r²SCAN at 500 eV (PAW, Γ point, dipole correction) then relaxed it for up to 12 steps, towards 0.12 eV/Å. Atoms tagged 0 stayed where the potentials put them, and those tagged 2 moved as one body. The undoped stacks' and crystalline oxides' values were calculated beforehand in the DFT code, with the same PAW files. A threshold shift is the vacuum step of a blank, which is the same stack with a layer of HfO₂, less this stack's.", "check_against_measurements": "This method missed its check: for six elements, differences between mean shifts were 0.32 V off, where 0.25 was allowed and predicting no change gives 0.44. That supports a large change's direction, and not its size. The other quantities are unchecked. No measured shift was compared for Be. No measured shift was compared for Ge.", "limits": "There is no silicon channel, gate metal or fixed charge, and the layer was put at the interface by hand. The potentials have no explicit long-range electrostatics. PET-MAD's energies favour large dipoles more than r²SCAN's do, so it probably exaggerates differences between layers. The slab's free faces can set its gap. The melt's height is fixed by an assumed volume for each oxide, which the added thickness mostly repeats.", "note": "This is one small glass. Its step scatters from glass to glass by 0.6 to 1.2 V, depending on the layer, so only the mean of many is a prediction. A state's shares are as the DFT code divides it among the atoms, and another division would give other shares.", "zero_of_the_shifts": "The blank only adds HfO₂ to HfO₂, which should shift nothing, yet its vacuum step lies 0.26 ± 0.05 V from that of the stack with no layer, for an unknown cause. So the zero of these shifts is unsure by about that much, and those from the blank were mostly more negative than the measured ones.", "threshold_shift_of_all_cells_V": {"mean": 0.158, "standard_error": 0.072, "cells": 126, "mean_from_the_stack_with_no_layer": 0.423}, "r2SCAN": {"vacuum_step_hafnia_less_silica_eV": -1.187, "slab_gap_eV": 4.111, "highest_filled_state_shares": {"Si": 0.0, "O": 0.94, "Hf": 0.06, "Be": 0.0, "Ge": 0.0}, "lowest_empty_state_shares": {"Si": 0.04, "O": 0.53, "Hf": 0.2, "Be": 0.03, "Ge": 0.2}, "threshold_shift_V": -0.429, "largest_force_left_eV_per_angstrom": 0.274, "dopants": {"Be": {"effective_coordination_number": 3.11, "oxygen_bond_angstrom": 1.561, "share_of_its_oxygens_on_Si": 0.25, "share_of_its_oxygens_on_Hf": 0.58}, "Ge": {"effective_coordination_number": 4.09, "oxygen_bond_angstrom": 1.766, "share_of_its_oxygens_on_Si": 0.31, "share_of_its_oxygens_on_Hf": 0.44}}, "Si_O_Si_bridges": 44, "oxygens_on_one_Si": 8, "O_O_bonds": 0}, "structure_from_the_learned_potentials": {"cell_angstrom": [10.5, 10.5, 28.0], "elements": "Si O Si O O O O O O Si O O O O Si Si O Si O Si O O O O Si O Si Si O O Si O O Si Si Si O O O Si O Si O O O Si Si Si Si O O O O O O O O O O O Si Si O O Si O O Si O O O O Hf O O O O O O O O O O O Hf Hf Hf O Hf O O O O O Hf Hf O O Hf O Hf O O O Hf O O O O Hf Hf O O Hf O O O O Hf Hf O O Hf Hf O O Hf O O Hf O O O Hf Hf O O O Hf O Hf O Hf O O Be Be Ge Ge O Ge Ge O Be O O O O O O O O Be O", "tags": "11101010110010101110000110000110000010011010110111100110111000100001110011112122211211121222111221212222121122212221211121121112211112211221222211111111111111111111", "positions_angstrom": [[4.708, 1.642, 12.861], [0.144, 1.284, 10.401], [4.418, 9.216, 11.658], [9.895, 1.526, 6.025], [3.115, 5.089, 11.549], [2.95, 8.216, 5.303], [4.186, 0.2, 12.291], [3.954, 6.67, 8.728], [8.647, 2.055, 11.942], [0.512, 3.074, 14.278], [7.539, 0.433, 5.256], [5.524, 9.154, 5.228], [3.774, 7.96, 12.476], [8.316, 4.594, 7.668], [7.004, 8.568, 10.56], [4.426, 3.384, 8.551], [2.068, 2.826, 10.222], [7.232, 4.315, 8.841], [0.485, 3.011, 12.625], [0.412, 2.685, 6.568], [1.203, 8.597, 7.214], [1.874, 0.763, 8.192], [1.94, 2.366, 6.151], [7.352, 5.657, 9.704], [8.174, 5.854, 11.061], [10.326, 4.081, 6.003], [7.068, 9.426, 5.698], [8.041, 10.284, 8.298], [0.317, 2.795, 8.197], [6.074, 7.946, 9.385], [10.228, 1.678, 11.943], [9.375, 7.399, 7.248], [2.1, 6.208, 6.797], [9.219, 7.242, 5.631], [4.06, 9.236, 5.957], [2.875, 1.327, 7.002], [9.299, 3.396, 17.274], [3.12, 4.274, 8.222], [8.546, 5.795, 5.306], [7.409, 3.009, 11.567], [6.03, 9.119, 11.718], [1.636, 7.568, 6.024], [7.902, 7.447, 11.341], [5.764, 4.244, 8.197], [7.374, 3.083, 9.923], [3.229, 3.505, 11.134], [8.265, 1.59, 6.133], [4.548, 8.163, 8.914], [0.472, 6.703, 10.335], [4.518, 3.24, 10.167], [7.753, 9.848, 9.841], [0.289, 7.352, 5.098], [3.415, 0.221, 5.958], [9.777, 5.729, 10.839], [3.874, 9.061, 10.117], [9.588, 9.929, 7.962], [7.678, 4.598, 12.027], [3.536, 2.701, 12.505], [0.006, 0.408, 12.867], [7.849, 1.303, 7.712], [10.303, 8.498, 8.012], [2.657, 5.803, 8.272], [1.44, 5.91, 9.323], [7.112, 9.356, 7.33], [8.732, 4.411, 6.124], [4.313, 8.902, 7.508], [8.168, 8.371, 5.096], [1.134, 1.879, 9.263], [1.785, 2.165, 14.696], [10.439, 8.018, 9.552], [4.19, 2.051, 7.648], [7.878, 3.098, 5.632], [4.19, 9.982, 17.63], [7.702, 3.229, 19.194], [2.822, 6.252, 16.891], [2.911, 1.185, 16.946], [0.676, 4.229, 22.902], [4.202, 3.166, 18.994], [4.177, 4.23, 22.903], [0.677, 9.479, 22.903], [9.429, 1.82, 20.893], [4.149, 0.663, 19.256], [0.55, 3.152, 19.044], [7.677, 9.478, 22.902], [9.0, 0.694, 15.222], [4.23, 4.592, 17.54], [5.977, 7.439, 18.859], [4.178, 9.478, 22.903], [2.466, 7.34, 18.676], [5.928, 9.795, 21.083], [5.926, 1.822, 20.894], [9.428, 9.795, 21.082], [7.615, 5.918, 19.28], [9.064, 9.333, 14.198], [0.476, 4.547, 17.541], [2.426, 8.328, 22.474], [4.174, 7.038, 22.84], [9.546, 8.45, 16.841], [9.428, 3.078, 22.476], [7.624, 0.761, 19.269], [4.178, 5.663, 21.373], [7.679, 4.229, 22.904], [7.68, 7.036, 22.843], [4.179, 1.788, 22.85], [9.331, 7.371, 18.73], [2.427, 4.547, 21.084], [4.214, 8.493, 19.062], [0.609, 8.385, 18.84], [9.428, 4.542, 21.08], [5.928, 3.078, 22.476], [9.428, 8.327, 22.474], [7.658, 8.412, 18.862], [0.677, 7.036, 22.847], [4.179, 0.416, 21.377], [2.422, 7.074, 20.889], [4.147, 5.939, 19.176], [0.678, 1.788, 22.849], [0.816, 0.635, 19.023], [7.713, 4.601, 17.749], [0.58, 9.828, 17.325], [2.429, 1.826, 20.895], [6.042, 6.074, 17.204], [9.318, 1.927, 18.789], [2.427, 3.08, 22.478], [6.052, 3.546, 17.324], [9.448, 0.685, 17.173], [2.38, 2.159, 18.818], [5.929, 4.546, 21.085], [5.928, 7.071, 20.891], [6.002, 2.016, 18.785], [0.618, 4.476, 15.141], [4.03, 3.864, 15.606], [0.845, 5.872, 19.072], [7.679, 0.413, 21.376], [0.677, 5.665, 21.373], [2.473, 8.992, 17.251], [5.605, 8.618, 16.906], [7.677, 1.786, 22.845], [0.679, 0.415, 21.376], [7.489, 7.17, 15.097], [7.68, 5.662, 21.374], [9.431, 7.071, 20.891], [5.927, 8.328, 22.473], [2.428, 9.799, 21.086], [2.282, 6.198, 14.097], [0.791, 5.883, 14.54], [5.858, 1.133, 15.567], [9.086, 7.893, 15.211], [5.929, 7.267, 15.828], [4.615, 6.802, 14.877], [3.245, 2.33, 15.571], [2.71, 6.571, 12.426], [10.277, 6.942, 14.47], [3.237, 6.395, 15.362], [6.113, 2.274, 12.306], [9.334, 5.903, 17.318], [2.318, 3.694, 17.427], [9.611, 2.444, 14.716], [7.141, 0.845, 14.955], [0.586, 10.134, 15.335], [5.561, 0.918, 17.061], [4.602, 1.47, 14.554], [0.098, 9.831, 13.904], [1.28, 7.189, 11.654]]}, "structure_after_r2SCAN": {"cell_angstrom": [10.5, 10.5, 28.0], "elements": "Si O Si O O O O O O Si O O O O Si Si O Si O Si O O O O Si O Si Si O O Si O O Si Si Si O O O Si O Si O O O Si Si Si Si O O O O O O O O O O O Si Si O O Si O O Si O O O O Hf O O O O O O O O O O O Hf Hf Hf O Hf O O O O O Hf Hf O O Hf O Hf O O O Hf O O O O Hf Hf O O Hf O O O O Hf Hf O O Hf Hf O O Hf O O Hf O O O Hf Hf O O O Hf O Hf O Hf O O Be Be Ge Ge O Ge Ge O Be O O O O O O O O Be O", "tags": "11101010110010101110000110000110000010011010110111100110111000100001110011112122211211121222111221212222121122212221211121121112211112211221222211111111111111111111", "positions_angstrom": [[4.702, 1.635, 12.761], [0.14, 1.151, 10.31], [4.404, 9.198, 11.632], [9.895, 1.526, 6.025], [3.145, 5.091, 11.391], [2.95, 8.216, 5.303], [4.16, 0.214, 12.163], [3.954, 6.67, 8.728], [8.599, 1.974, 11.813], [0.502, 2.795, 14.1], [7.539, 0.433, 5.256], [5.524, 9.154, 5.228], [3.762, 7.958, 12.486], [8.316, 4.594, 7.668], [7.004, 8.556, 10.558], [4.426, 3.384, 8.551], [2.049, 2.791, 10.202], [7.23, 4.33, 8.829], [0.474, 2.827, 12.462], [0.412, 2.685, 6.568], [1.203, 8.597, 7.214], [1.874, 0.763, 8.192], [1.94, 2.366, 6.151], [7.358, 5.659, 9.703], [8.192, 5.843, 11.059], [10.326, 4.081, 6.003], [7.068, 9.426, 5.698], [8.041, 10.284, 8.298], [0.317, 2.795, 8.197], [6.08, 7.941, 9.374], [10.149, 1.536, 11.813], [9.375, 7.399, 7.248], [2.1, 6.208, 6.797], [9.219, 7.242, 5.631], [4.06, 9.236, 5.957], [2.875, 1.327, 7.002], [9.406, 2.924, 16.972], [3.12, 4.274, 8.222], [8.546, 5.795, 5.306], [7.402, 2.997, 11.508], [6.016, 9.104, 11.705], [1.636, 7.568, 6.024], [7.893, 7.43, 11.338], [5.764, 4.244, 8.197], [7.37, 3.084, 9.875], [3.219, 3.489, 11.085], [8.265, 1.59, 6.133], [4.555, 8.152, 8.904], [0.482, 6.714, 10.324], [4.514, 3.175, 10.146], [7.753, 9.839, 9.839], [0.289, 7.352, 5.098], [3.415, 0.221, 5.958], [9.793, 5.737, 10.822], [3.864, 9.029, 10.1], [9.588, 9.929, 7.962], [7.709, 4.561, 11.998], [3.524, 2.707, 12.464], [-0.202, 0.235, 12.755], [7.849, 1.303, 7.712], [10.303, 8.498, 8.012], [2.657, 5.803, 8.272], [1.426, 5.914, 9.298], [7.112, 9.356, 7.33], [8.732, 4.411, 6.124], [4.313, 8.902, 7.508], [8.168, 8.371, 5.096], [1.127, 1.853, 9.24], [1.746, 1.828, 14.474], [10.437, 8.033, 9.555], [4.19, 2.051, 7.648], [7.878, 3.098, 5.632], [4.256, 9.486, 17.224], [7.748, 2.724, 18.786], [2.849, 5.7, 16.645], [3.016, 0.714, 16.575], [0.752, 3.708, 22.524], [4.254, 2.671, 18.649], [4.253, 3.709, 22.524], [0.753, 8.958, 22.525], [9.505, 1.299, 20.515], [4.21, 0.143, 18.883], [0.68, 2.651, 18.69], [7.753, 8.957, 22.524], [9.018, 0.355, 14.765], [4.328, 4.15, 17.28], [6.049, 6.956, 18.484], [4.254, 8.957, 22.524], [2.52, 6.89, 18.306], [6.004, 9.274, 20.705], [6.002, 1.301, 20.515], [9.504, 9.274, 20.704], [7.676, 5.406, 18.894], [9.074, 8.921, 13.828], [0.571, 4.086, 17.227], [2.502, 7.807, 22.095], [4.25, 6.517, 22.462], [9.595, 7.945, 16.433], [9.504, 2.558, 22.097], [7.716, 0.262, 18.882], [4.254, 5.142, 20.994], [7.756, 3.708, 22.525], [7.756, 6.516, 22.465], [4.255, 1.267, 22.472], [9.392, 6.875, 18.359], [2.503, 4.026, 20.706], [4.289, 8.003, 18.672], [0.656, 7.887, 18.429], [9.504, 4.021, 20.702], [6.004, 2.557, 22.098], [9.504, 7.806, 22.096], [7.728, 7.922, 18.481], [0.754, 6.516, 22.469], [4.255, -0.105, 20.999], [2.498, 6.553, 20.511], [4.272, 5.451, 18.844], [0.754, 1.267, 22.47], [0.863, 0.121, 18.633], [7.781, 4.098, 17.358], [0.621, 9.322, 16.871], [2.505, 1.305, 20.517], [6.097, 5.582, 16.835], [9.412, 1.416, 18.401], [2.504, 2.559, 22.099], [6.079, 3.042, 16.912], [9.548, 0.239, 16.715], [2.452, 1.587, 18.46], [6.005, 4.025, 20.707], [6.004, 6.55, 20.513], [6.073, 1.505, 18.419], [0.695, 4.162, 14.983], [3.907, 3.772, 15.222], [0.908, 5.382, 18.752], [7.755, -0.108, 20.997], [0.753, 5.144, 20.995], [2.527, 8.513, 16.889], [5.63, 8.104, 16.485], [7.754, 1.266, 22.467], [0.755, -0.106, 20.998], [7.485, 6.736, 14.7], [7.756, 5.141, 20.995], [9.507, 6.55, 20.513], [6.004, 7.807, 22.095], [2.505, 9.278, 20.708], [2.26, 5.854, 13.903], [0.791, 5.553, 14.29], [5.902, 0.872, 15.296], [9.076, 7.456, 14.802], [5.92, 6.739, 15.42], [4.643, 6.174, 14.491], [3.164, 2.129, 15.394], [2.75, 6.523, 12.366], [10.144, 6.418, 13.99], [3.365, 5.431, 15.035], [6.102, 2.284, 12.235], [9.412, 5.403, 16.97], [2.404, 3.076, 16.98], [9.588, 2.194, 14.509], [7.168, 0.612, 14.598], [0.716, 9.58, 14.907], [5.67, 0.402, 16.733], [4.64, 1.394, 14.423], [0.081, 9.437, 13.536], [1.331, 7.217, 11.611]]}, "run_times": ["melt and quench of 2 cells with the learned potential PET-MAD, 64 runs (164 atoms): 3,076 to 6,267 s each on 4 vCPUs (AMD EPYC).", "r²SCAN relaxation, 128 runs (164 atoms): 103 to 547 s each on 16 vCPUs (AMD EPYC, Intel Xeon).", "HSE06 single point, 4 runs (164 atoms): 415 to 1,285 s each on 16 vCPUs (AMD EPYC, Intel Xeon)."]}